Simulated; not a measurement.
{"formula": "NiScF6", "space_group": "R-3", "property": "lattice thermal conductivity", "of": {"temperature_K": 300}, "method": {"name": "the phonons' Boltzmann equation with three-phonon, four-phonon and isotope scattering but none by spins, and wave-like tunnelling between branches, on forces from r²SCAN+U", "program": "The DFT code, phono3py 4.13 and FourPhonon 1.3, with our own scripts for the force constants", "known_error": "In our test of r²SCAN near 300 K on 44 crystals that are bonded in three dimensions, it lay typically 13% above single crystals' measured values and 50% above polycrystals', and one in ten was off by a factor of 2. None of those was a metal or a magnet, or held hydrogen."}, "notes": ["The crystal is taken as perfectly ordered, and any mixing of its elements on one kind of site, as in a solid solution, would usually lower the conductivity, and greatly if their masses differ widely.", "The conductivity is a mean over directions, for the perfect lattice as it is at 0 K, whether or not that survives to this temperature.", "The force constants were fitted to the forces in 84 randomly displaced supercells, with Born charges found by perturbation theory with PBEsol+U, on the crystal as relaxed in that, with a U of 6.2 eV on Ni.", "The forces are those of the antiferromagnetic state that was calculated, at 0 K. Heat that the spins carry is left out, and so is their scattering of phonons. That scattering would lower the lattice's part, above all where the spins are disordered. In our test at 300 K, MnF₂, MnO and MnTe, and NiO and Fe₂O₃ with a U, came out at 0.7 to 1.4 times their measured conductivities, but Cr₂O₃ at 3.4 times.", "The strongest bonds set the cubic forces' share, which says little of a loosely held atom.", "The carriers' medians are weighted by the heat that each mode carries, and that of the free path needn't be the product of the other two. These medians follow whichever modes still carry the heat, so more scattering can raise them.", "Branches are counted from the lowest at each wavevector.", "The phonons' mesh has 1,089 wavevectors, and a listed mode's share of the heat is that of all its equivalent wavevectors together. The modes nearest Γ also stand for the longer waves that the mesh misses, so their shares, and those of the lowest frequencies, depend on the mesh.", "Tunnelling between branches is in the conductivity, and is left out of the shares of the heat and of the medians.", "The heat capacity and the diffusivity too are the vibrations' alone.", "Wavevectors q are in the reciprocal axes of the conventional cell.", "The remaining notes are on the crystal's structure and ground state.", "In our tests on five chlorides and bromides, the gap in r²SCAN with a U was up to 1.5 eV too narrow. We have tested no fluoride, whose gap may be several eV too narrow.", "r²SCAN+U can choose the wrong magnetic order, or give one to a crystal that really has none."], "structure": {"cell": {"a": 5.159, "c": 13.523}, "sites": [["Ni", "3a", 0, 0, 0], ["Sc", "3b", 0, 0, 0.5], ["F", "18f", 0.06, 0.3454, 0.5861]], "relaxed_in": "r²SCAN+U (U = 2.4 eV on Ni)", "starting_structure": "a calculated one from the Open Quantum Materials Database"}, "values": {"conductivity_W_per_m_K": 5.7, "conductivity_by_axis_W_per_m_K": {"a": 5.0, "b": 5.0, "c": 7.1}, "isotopically_pure_conductivity_W_per_m_K": 5.7, "conductivity_in_100_nm_grains_W_per_m_K": 4.8, "conductivity_by_axis_within_one_100_nm_grain_W_per_m_K": {"a": 4.3, "b": 4.3, "c": 5.6}, "frequency_below_which_heat_is_carried_in_100_nm_grains_cm-1": {"50%": 86, "90%": 340}, "percent_of_heat_by_the_lowest_three_branches_in_100_nm_grains": 66, "lattice_thermal_diffusivity_mm2_per_s": 2.1, "isochoric_heat_capacity_MJ_per_m3_K": 2.66, "heat_carriers": {"median_free_path_nm": 12, "median_speed_km_per_s": 3.1, "median_lifetime_ps": 3.9, "percent_of_heat_capacity_that_carries_half_the_heat": 2.9}, "frequency_below_which_heat_is_carried_cm-1": {"50%": 75, "90%": 319}, "percent_of_heat_by_frequency_cm-1": {"0 to 50": 29, "50 to 100": 37, "100 to 150": 9, "150 to 200": 6, "200 to 250": 3, "250 to 300": 4, "300 to 350": 5, "350 to 400": 4, "over 400": 3}, "percent_of_heat_by_branch": {"1": 30, "2": 28, "3": 14, "4": 1, "5": 2, "6": 3, "7 to 24": 22}, "modes_that_carry_the_most_heat": [{"branch": 1, "at": "q = (1/11, 0, 0)", "equivalent_wavevectors": 6, "frequency_cm-1": 19, "speed_km_per_s": 4.0, "lifetime_ps": 31, "percent_of_heat": 3.4}, {"branch": 2, "at": "q = (0, 1/11, 1/3)", "equivalent_wavevectors": 6, "frequency_cm-1": 30, "speed_km_per_s": 4.1, "lifetime_ps": 28, "percent_of_heat": 3.3}, {"branch": 2, "at": "q = (1/11, 0, 0)", "equivalent_wavevectors": 6, "frequency_cm-1": 23, "speed_km_per_s": 4.2, "lifetime_ps": 25, "percent_of_heat": 3.0}, {"branch": 3, "at": "q = (1/11, 0, 0)", "equivalent_wavevectors": 6, "frequency_cm-1": 32, "speed_km_per_s": 5.5, "lifetime_ps": 11, "percent_of_heat": 2.4}, {"branch": 3, "at": "q = (0, 0, 1/3)", "equivalent_wavevectors": 2, "frequency_cm-1": 42, "speed_km_per_s": 5.0, "lifetime_ps": 19, "percent_of_heat": 1.5}, {"branch": 1, "at": "q = (0, 1/11, 1/3)", "equivalent_wavevectors": 6, "frequency_cm-1": 27, "speed_km_per_s": 2.8, "lifetime_ps": 23, "percent_of_heat": 1.3}, {"branch": 1, "at": "q = (1/11, 0, 1/3)", "equivalent_wavevectors": 6, "frequency_cm-1": 23, "speed_km_per_s": 2.2, "lifetime_ps": 34, "percent_of_heat": 1.2}, {"branch": 3, "at": "q = (1/11, 0, 1/3)", "equivalent_wavevectors": 6, "frequency_cm-1": 52, "speed_km_per_s": 4.8, "lifetime_ps": 7.0, "percent_of_heat": 1.2}], "heat_capacity_weighted_anharmonic_linewidth_percent_of_frequency": 2.9, "cubic_forces_at_classical_thermal_displacements_percent_of_harmonic": 20, "four_phonon_percent_of_heat_carrying_phonons_scattering": 13, "tunnelling_percent_of_conductivity": 9}, "ground_state": {"method": "r²SCAN+U", "program": "dft", "energy_above_hull_meV_per_atom": 31, "magnetic_order": "antiferromagnetic"}, "notes_on_the_results": {"notes": ["The conductivity would be 15% higher without four-phonon scattering, and 3% lower in the relaxation-time approximation.", "Our own correction for the longest sound waves, which phono3py's mesh samples poorly, gives 8% of the conductivity.", "The grains' walls are taken to scatter every phonon. The conductivity in grains includes 0.50 W/(m K) of tunnelling, which was calculated again with the walls' scattering added to the modes' widths. The values by axis within one grain include tunnelling.", "Tunnelling isn't calculated again for the mean values without four-phonon scattering and with one isotope of each element, but is held at 0.50 W/(m K).", "By the fitted force constants, the lowest optical mode at Γ is 118 cm⁻¹, with 100% of its kinetic energy on F; and the lowest mode of the waves that double the cell, at q = (0, 1/2, 1), is 67 cm⁻¹, with 44% of its kinetic energy on F, 32% on Ni and 23% on Sc. A mode can be low because its atoms are heavy, so these shares needn't show which atom is held most loosely.", "A separate calculation of its harmonic spectrum, by frozen waves, found no imaginary mode at its own wavevectors."]}, "run_times": {"this_property": ["Drawing of randomly displaced supercells: 1 s on 4 vCPUs (AMD EPYC).", "r²SCAN+U single point, 88 runs (spin-polarised): from 20 s (48 atoms, 2×2×2 k-mesh) to 7.0 min (80 atoms, 18 k-points) on 16 vCPUs (Intel Xeon), summing to 3.2 h.", "PBEsol+U single point, 5 runs (16 atoms, spin-polarised): from 11 s (32 k-points, light settings) to 39 s (196 k-points) on 4 vCPUs (Intel Xeon), summing to 90 s.", "PBEsol+U search for the lowest filling of the orbitals, 2 runs (16 atoms, 16 k-points, spin-polarised, light settings): 7 s to 6.4 min each on 4 vCPUs (Intel Xeon).", "PBEsol+U relaxation (16 atoms, 49 k-points, spin-polarised, 6 steps): 17 s on 16 vCPUs (Intel Xeon).", "PBEsol+U single point with band energies, 2 runs (16 atoms, 196 k-points, spin-polarised): 11 s (bands at 3 k-points) and 22 s (bands at 46 k-points) on 16 vCPUs (Intel Xeon).", "PBEsol+U DFPT permittivity and Born charges with their ground state (16 atoms, 75 k-points, further k-points of its own for the field's response, spin-polarised): 82 s on 16 vCPUs (Intel Xeon).", "phono3py and FourPhonon, phonon Boltzmann transport with three-phonon scattering and randomly sampled four-phonon processes, after a fit of force constants to given forces (8 atoms, 1,089 three-phonon q-points): 2.4 min on 16 vCPUs (AMD EPYC).", "Together these used 52 vCPU-hours."]}}